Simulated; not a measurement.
{"formula": "Cr3RuN", "space_group": "Pm-3m", "property": "Bader charges", "method": {"name": "r²SCAN, with Bader's analysis of the density", "program": "our DFT code", "known_error": "In our tests on over 100 crystals, our DFT code's and VASP's mean charges of an element differed by 0.01 e in the median, and by about 0.3 e at most, in perchlorates, where our DFT code's match a calculation with all the electrons."}, "notes": ["A Bader charge is not an oxidation state: in a salt it's usually smaller, and in an alloy it also counts how the atoms share the space.", "Our own script averages the atoms' charges, and gives any maximum of the density on a bond between two like atoms of a non-metal or metalloid to those atoms.", "Electrons between the atoms, as in an electride, count as an atom's unless the density has a maximum there.", "The remaining notes are on the crystal's structure and ground state.", "r²SCAN can give a metal moments that are too large, or that the real one lacks, and can choose the wrong order.", "r²SCAN puts the magnetic metals Cr, Fe and Co too low in energy beside many of their compounds, so this crystal's energy above the hull may be too high."], "caution": "The crystal's structure or ground state is in some doubt; see the notes after the results.", "values": {"mean_charges_e": {"Cr": 0.94, "Ru": -1.11, "N": -1.71}, "mean_basin_volumes_Å3": {"Cr": 10.1, "Ru": 19.8, "N": 8.9}}, "structure": {"cell": {"a": 3.892}, "sites": [["Cr", "3c", 0, 0.5, 0.5], ["Ru", "1a", 0, 0, 0], ["N", "1b", 0.5, 0.5, 0.5]], "relaxed_in": "r²SCAN", "starting_structure": "a calculated one from the Alexandria database"}, "ground_state": {"method": "r²SCAN", "program": "our DFT code", "energy_above_hull_meV_per_atom": 192, "magnetic_order": "antiferromagnetic"}, "notes_on_the_results": {"notes": ["The remaining notes are on the crystal's structure and ground state.", "In its magnetic order, a distortion strains the crystal by up to 1.1%, which is averaged out in the structure that is given."]}, "run_times": {"this_property": ["Our DFT code, r²SCAN single point with Bader charges (10 atoms, 9×9×9 k-mesh, spin-polarised): 16 s on 16 vCPUs (AMD EPYC)."]}}